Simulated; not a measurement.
{"material": "amorphous SiO₂/largely crystalline HfO₂ with an oxide layer of 75% Dy and 25% Gd", "family": "dipole layers between amorphous silica and largely crystalline hafnia", "design": {"dopant": "Gd", "codopant": "Dy", "share": 75}, "added_cations_1e14_per_cm2": {"Dy": 5.44, "Gd": 1.81}, "method": "Learned potentials made this structure. NEP89 quenched the two films, and PET-MAD relaxed them, and then, with every mass set to 25 u, melted the middle of the stack at 5000 K, held it at 3200 K for 4.5 ps, cooled it to 1400 K in 9 ps and then to 100 K, and relaxed it. r²SCAN in VASP at 420 eV (PAW, Γ point, dipole correction) then relaxed it for up to 12 steps, towards 0.12 eV/Å. Atoms tagged 0 stayed where the potentials put them, and those tagged 2 moved as one body. A threshold shift is the vacuum step of a blank, which is the same stack with a layer of HfO₂, less this stack's. The learned potential is poor for open 4f shells, so it melted Y in place of Dy, and only the DFT relaxation tells the two apart. There Dy is trivalent, with its 4f electrons held in the core, so their levels are left out of the gap. The learned potential is poor for open 4f shells, so it melted Y in place of Gd, and only the DFT relaxation tells the two apart. There Gd is trivalent, with its 4f electrons held in the core, so their levels are left out of the gap. Our DFT code has no PAW file of Eu, Gd or Yb with 4f in the core, so VASP calculated these cells. The undoped ones are our DFT code's.", "check_against_measurements": "This method missed its check: for six elements, differences between mean shifts were 0.32 V off, where 0.25 was allowed and predicting no change gives 0.44. That supports a large change's direction, and not its size. The other quantities are unchecked. Measured with Dy alone, in other stacks: about −0.25 V from a 1 nm cap, of which an unknown share reached the interface (Van Elshocht et al., Journal of Vacuum Science and Technology B 27, 209, 2009). Measured with Gd alone, in other stacks: about −0.35 V from a cap of unknown dose, though +0.11 V without the gate's silicon overlayer (Caraveo-Frescas et al., Applied Physics Letters, 2012).", "limits": "There is no silicon channel, gate metal or fixed charge, and the layer was put at the interface by hand. The potentials have no explicit long-range electrostatics. PET-MAD's energies favour large dipoles more than r²SCAN's do, so it probably exaggerates differences between layers. The slab's free faces can set its gap. The melt's height is fixed by an assumed volume for each oxide, which the added thickness mostly repeats.", "note": "This is one small glass. Its step scatters from glass to glass by 0.6 to 1.2 V, depending on the layer, so only the mean of many is a prediction. A state's shares are of its weight inside VASP's PAW spheres, and another division would give other shares.", "caution": "Some of these results are doubtful; see the notes after them.", "zero_of_the_shifts": "The blank only adds HfO₂ to HfO₂, which should shift nothing, yet its vacuum step lies 0.26 ± 0.05 V from that of the stack with no layer, for an unknown cause. So the zero of these shifts is unsure by about that much, and those from the blank were mostly more negative than the measured ones.", "threshold_shift_of_all_cells_V": {"mean": -0.451, "standard_error": 0.075, "cells": 128, "mean_from_the_stack_with_no_layer": -0.186}, "r2SCAN": {"vacuum_step_hafnia_less_silica_eV": -1.101, "slab_gap_eV": 4.143, "highest_filled_state_shares": {"O": 0.98, "Si": 0.01, "Hf": 0.0, "Dy": 0.01, "Gd": 0.0}, "lowest_empty_state_shares": {"O": 0.17, "Si": 0.01, "Hf": 0.71, "Dy": 0.1, "Gd": 0.02}, "threshold_shift_V": 0.184, "largest_force_left_eV_per_angstrom": 0.088, "dopants": {"Dy": {"effective_coordination_number": 5.05, "oxygen_bond_angstrom": 2.253, "share_of_its_oxygens_on_Si": 0.5, "share_of_its_oxygens_on_Hf": 0.54}, "Gd": {"effective_coordination_number": 5.73, "oxygen_bond_angstrom": 2.306, "share_of_its_oxygens_on_Si": 0.45, "share_of_its_oxygens_on_Hf": 0.55}}, "Si_O_Si_bridges": 40, "oxygens_on_one_Si": 16, "O_O_bonds": 0}, "structure_from_the_learned_potentials": {"cell_angstrom": [10.5, 10.5, 29.0], "elements": "O O O O O O O O O O Si O O Si O Si O Si Si Si O O Si O Si Si O O O O O O O O O Si Si Si Si O O O O Si Si Si Si O O O O O O Si O Si Si Si O Si Si O O O Si O O O O O O O O O Hf O O Hf O O O O Hf Hf O Hf Hf O O O O O O O Hf Hf Hf O O O Hf O O O O Hf O O O O O Hf Hf O O O O Hf O O O Hf Hf O O Hf Hf O O O Hf O Hf O O Hf Hf O Hf O Hf O O O O O Dy Dy Dy Gd O Dy O Gd O O Dy O O O O O O Dy", "tags": "11111101011001100110110011000111111010000000110010101101010001010100000021221212222211112112111112211221111222121222221121212211222221111121221111111111111111111111", "positions_angstrom": [[2.494, 4.802, 12.252], [4.294, 5.786, 10.613], [9.026, 10.136, 10.633], [1.193, 0.268, 10.091], [9.782, 5.007, 11.252], [0.566, 3.082, 13.454], [4.453, 9.65, 6.821], [2.69, 3.696, 14.659], [8.537, 1.467, 6.372], [8.412, 7.129, 10.676], [3.71, 5.846, 12.152], [7.376, 3.233, 5.059], [0.946, 4.693, 7.061], [0.822, 6.505, 15.333], [6.244, 0.079, 10.643], [6.876, 3.673, 8.983], [5.668, 2.308, 6.584], [3.154, 0.936, 12.471], [1.293, 1.942, 10.305], [7.638, 4.477, 6.1], [7.538, 4.663, 10.063], [6.971, 2.131, 9.453], [7.037, 1.801, 5.845], [3.736, 7.984, 8.88], [1.329, 4.341, 16.91], [10.235, 10.249, 9.581], [4.227, 7.091, 6.473], [0.634, 2.072, 6.653], [2.06, 8.692, 6.954], [7.777, 1.259, 12.446], [0.108, 3.64, 16.157], [4.701, 5.74, 13.454], [7.578, 9.1, 12.366], [10.384, 2.25, 10.93], [7.743, 6.76, 13.285], [10.15, 5.696, 7.085], [8.496, 7.732, 12.205], [1.544, 3.213, 7.39], [5.978, 0.838, 9.232], [6.539, 0.26, 5.468], [0.088, 8.867, 8.787], [5.784, 6.479, 8.45], [7.687, 3.846, 7.598], [4.573, 2.698, 7.71], [4.412, 8.622, 12.046], [4.814, 7.023, 9.662], [0.469, 8.68, 7.205], [9.09, 5.178, 5.96], [5.33, 8.059, 10.831], [5.279, 3.87, 8.625], [3.449, 9.909, 11.788], [10.352, 9.984, 6.429], [2.603, 1.951, 11.314], [7.673, 10.462, 11.491], [9.738, 0.863, 8.559], [1.646, 4.266, 13.547], [5.798, 6.813, 6.842], [8.903, 5.66, 10.115], [4.536, 1.378, 8.666], [9.944, 0.983, 6.959], [3.575, 8.362, 7.291], [5.106, 8.641, 13.476], [6.461, 5.6, 6.014], [10.066, 2.94, 19.607], [6.073, 9.755, 6.684], [1.913, 0.437, 13.48], [9.519, 5.755, 8.578], [6.605, 8.215, 6.532], [3.15, 3.108, 7.05], [6.627, 10.364, 8.1], [1.504, 2.949, 8.978], [10.481, 7.232, 6.688], [4.655, 1.468, 22.123], [8.016, 0.214, 18.239], [1.153, 8.189, 23.513], [1.15, 9.443, 21.93], [2.035, 5.701, 16.224], [6.402, 5.604, 22.412], [5.504, 2.841, 16.237], [1.155, 6.717, 22.125], [6.401, 4.23, 23.883], [8.149, 9.445, 21.93], [9.902, 5.606, 22.413], [4.654, 2.937, 23.514], [3.083, 8.657, 18.963], [1.313, 4.048, 19.943], [9.71, 1.376, 18.361], [9.797, 5.433, 20.229], [8.152, 6.72, 22.123], [6.489, 5.549, 15.741], [3.024, 2.948, 19.624], [1.156, 4.192, 21.933], [4.837, 0.569, 18.345], [5.988, 8.196, 19.06], [6.336, 6.917, 17.496], [1.158, 9.326, 19.701], [2.938, 1.314, 18.329], [2.904, 1.79, 23.94], [2.902, 4.231, 23.891], [2.342, 3.085, 17.186], [8.133, 9.307, 19.791], [9.898, 1.791, 23.94], [2.904, 7.041, 23.941], [8.077, 5.536, 18.122], [9.963, 6.412, 16.209], [6.125, 7.126, 14.376], [7.008, 8.102, 15.885], [6.402, 9.481, 23.888], [8.153, 1.473, 22.114], [4.653, 6.72, 22.121], [6.198, 2.994, 19.292], [9.9, 0.355, 22.414], [4.703, 4.38, 19.765], [6.401, 7.039, 23.94], [9.902, 7.041, 23.939], [4.659, 9.444, 21.928], [4.65, 4.192, 21.932], [2.902, 0.355, 22.413], [1.102, 0.577, 18.632], [8.237, 2.846, 17.753], [1.152, 1.468, 22.13], [4.727, 9.58, 19.817], [4.654, 8.189, 23.512], [9.723, 0.13, 20.153], [2.903, 9.482, 23.882], [8.152, 2.939, 23.509], [6.43, 1.721, 17.581], [0.846, 5.088, 18.277], [8.153, 4.197, 21.927], [6.407, 1.788, 23.937], [8.152, 8.19, 23.514], [9.901, 4.233, 23.884], [6.405, 0.352, 22.412], [4.924, 5.349, 18.038], [2.879, 5.38, 20.329], [8.066, 4.155, 19.632], [9.895, 6.793, 18.531], [8.371, 8.11, 18.07], [1.152, 2.941, 23.517], [2.949, 0.216, 20.292], [2.903, 5.603, 22.417], [9.898, 9.482, 23.885], [6.461, 5.332, 20.331], [7.918, 3.377, 14.228], [0.807, 5.64, 13.973], [4.442, 1.481, 13.221], [9.172, 3.228, 12.301], [8.473, 9.638, 16.312], [1.428, 8.809, 12.933], [6.373, 1.83, 14.182], [2.708, 0.322, 16.536], [2.821, 8.559, 16.79], [9.945, 8.123, 20.083], [4.364, 4.764, 15.889], [10.004, 8.151, 12.625], [6.978, 0.63, 15.882], [8.471, 4.431, 15.989], [3.155, 7.454, 12.201], [1.421, 7.992, 15.031], [6.5, 10.467, 20.375], [0.827, 8.182, 17.972], [10.083, 0.762, 16.427], [4.595, 7.269, 16.245], [1.351, 1.734, 15.292]]}, "structure_after_r2SCAN": {"cell_angstrom": [10.5, 10.5, 29.0], "elements": "O O O O O O O O O O Si O O Si O Si O Si Si Si O O Si O Si Si O O O O O O O O O Si Si Si Si O O O O Si Si Si Si O O O O O O Si O Si Si Si O Si Si O O O Si O O O O O O O O O Hf O O Hf O O O O Hf Hf O Hf Hf O O O O O O O Hf Hf Hf O O O Hf O O O O Hf O O O O O Hf Hf O O O O Hf O O O Hf Hf O O Hf Hf O O O Hf O Hf O O Hf Hf O Hf O Hf O O O O O Dy Dy Dy Gd O Dy O Gd O O Dy O O O O O O Dy", "tags": "11111101011001100110110011000111111010000000110010101101010001010100000021221212222211112112111112211221111222121222221121212211222221111121221111111111111111111111", "positions_angstrom": [[2.477, 5.04, 12.109], [4.379, 5.856, 10.596], [8.922, 10.127, 10.576], [1.102, 0.242, 10.231], [9.823, 5.139, 11.227], [0.543, 3.311, 13.259], [4.453, 9.65, 6.821], [2.632, 3.984, 14.498], [8.537, 1.467, 6.372], [8.343, 7.174, 10.588], [3.715, 6.051, 12.076], [7.376, 3.233, 5.059], [0.946, 4.693, 7.061], [0.887, 6.885, 15.045], [6.207, 0.115, 10.669], [6.876, 3.673, 8.983], [5.668, 2.308, 6.584], [3.18, 1.109, 12.329], [1.221, 1.973, 10.286], [7.638, 4.477, 6.1], [7.575, 4.639, 10.074], [6.974, 2.129, 9.442], [7.037, 1.801, 5.845], [3.736, 7.984, 8.88], [1.402, 4.738, 16.641], [10.178, 10.234, 9.592], [4.227, 7.091, 6.473], [0.634, 2.072, 6.653], [2.06, 8.692, 6.954], [7.783, 1.293, 12.44], [0.164, 3.988, 15.97], [4.701, 6.011, 13.372], [7.572, 9.105, 12.382], [10.282, 2.267, 10.837], [7.851, 6.786, 13.221], [10.15, 5.696, 7.085], [8.537, 7.763, 12.116], [1.544, 3.213, 7.39], [5.978, 0.838, 9.232], [6.539, 0.26, 5.468], [0.088, 8.867, 8.787], [5.784, 6.479, 8.45], [7.687, 3.846, 7.598], [4.573, 2.698, 7.71], [4.436, 8.824, 11.889], [4.86, 7.077, 9.644], [0.469, 8.68, 7.205], [9.09, 5.178, 5.96], [5.396, 8.16, 10.752], [5.279, 3.87, 8.625], [3.51, 10.126, 11.584], [10.352, 9.984, 6.429], [2.566, 2.096, 11.196], [7.638, 10.489, 11.51], [9.738, 0.863, 8.559], [1.586, 4.528, 13.373], [5.798, 6.813, 6.842], [8.893, 5.71, 10.088], [4.536, 1.378, 8.666], [9.944, 0.983, 6.959], [3.575, 8.362, 7.291], [5.074, 8.91, 13.335], [6.461, 5.6, 6.014], [10.238, 3.398, 19.296], [6.073, 9.755, 6.684], [1.939, 0.609, 13.318], [9.519, 5.755, 8.578], [6.605, 8.215, 6.532], [3.15, 3.108, 7.05], [6.627, 10.364, 8.1], [1.504, 2.949, 8.978], [10.481, 7.232, 6.688], [4.798, 1.915, 21.771], [8.181, 0.667, 17.976], [1.296, 8.636, 23.161], [1.293, 9.89, 21.577], [2.102, 6.089, 15.922], [6.544, 6.052, 22.06], [5.541, 3.178, 16.086], [1.298, 7.165, 21.773], [6.544, 4.677, 23.53], [8.292, 9.892, 21.578], [10.045, 6.054, 22.06], [4.797, 3.385, 23.162], [3.202, 9.139, 18.586], [1.524, 4.442, 19.601], [9.855, 1.847, 18.052], [9.868, 5.906, 19.901], [8.295, 7.168, 21.77], [6.556, 5.896, 15.523], [3.227, 3.338, 19.382], [1.298, 4.639, 21.581], [4.968, 0.992, 18.082], [6.074, 8.603, 18.738], [6.45, 7.281, 17.252], [1.29, 9.782, 19.348], [3.087, 1.733, 18.045], [3.047, 2.237, 23.588], [3.045, 4.678, 23.539], [2.432, 3.535, 17.04], [8.295, 9.763, 19.489], [10.04, 2.239, 23.588], [3.047, 7.489, 23.588], [8.198, 5.971, 17.802], [10.05, 6.846, 15.954], [6.211, 7.46, 14.194], [7.153, 8.434, 15.622], [6.545, 9.929, 23.536], [8.296, 1.92, 21.762], [4.795, 7.167, 21.769], [6.343, 3.413, 19.055], [10.043, 0.802, 22.061], [4.859, 4.778, 19.476], [6.544, 7.486, 23.587], [10.045, 7.488, 23.586], [4.801, 9.892, 21.576], [4.792, 4.64, 21.579], [3.045, 0.803, 22.06], [1.236, 1.055, 18.313], [8.348, 3.281, 17.489], [1.294, 1.915, 21.777], [4.86, 9.986, 19.489], [4.797, 8.636, 23.16], [9.88, 0.582, 19.832], [3.046, 9.93, 23.529], [8.295, 3.386, 23.157], [6.566, 2.121, 17.402], [0.959, 5.539, 17.999], [8.295, 4.644, 21.575], [6.55, 2.236, 23.585], [8.294, 8.637, 23.162], [10.044, 4.68, 23.532], [6.548, 0.8, 22.06], [5.051, 5.762, 17.774], [3.024, 5.798, 19.988], [8.22, 4.619, 19.322], [10.021, 7.24, 18.222], [8.482, 8.545, 17.813], [1.295, 3.388, 23.165], [3.075, 0.632, 19.964], [3.046, 6.05, 22.065], [10.04, 9.93, 23.533], [6.606, 5.78, 19.998], [7.934, 3.634, 14.058], [0.752, 5.902, 13.772], [4.425, 1.727, 13.066], [9.125, 3.349, 12.181], [8.555, 10.031, 16.07], [1.432, 9.073, 12.552], [6.334, 2.128, 14.068], [2.853, 0.737, 16.262], [2.944, 8.981, 16.429], [10.108, 8.583, 19.759], [4.412, 5.125, 15.673], [10.044, 8.256, 12.407], [7.01, 0.954, 15.735], [8.556, 4.862, 15.679], [3.172, 7.664, 12.012], [1.518, 8.334, 14.67], [6.633, 10.886, 20.035], [0.95, 8.632, 17.636], [10.166, 1.138, 16.138], [4.725, 7.653, 15.963], [1.418, 2.016, 15.052]]}, "notes_on_the_results": {"known_limit": "Where our DFT code holds a lanthanide's 4f shell in the core, it uses pslibrary's PAW files with an added f projector. That projector was set by agreement with VASP, so a repeat in VASP isn't wholly independent. "}, "run_times": ["melt and quench of 2 cells with the learned potential PET-MAD, 64 runs (164 atoms): 3,601 to 6,739 s each on 4 vCPUs (AMD EPYC).", "r²SCAN relaxation in VASP, 128 runs (164 atoms): 1,107 to 6,938 s each on 16 vCPUs (AMD EPYC, Intel Xeon).", "HSE06 single point in VASP, 4 runs (164 atoms): 1,391 to 2,169 s each on 16 vCPUs (AMD EPYC, Intel Xeon)."]}